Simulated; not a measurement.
{"film": "amorphous MgAl₂O₄", "guest": "Rh", "charge": "+1", "method": "Plane-wave PAW DFT in our DFT code, at Γ, in fixed periodic cells with one added atom of the guest. Many starts were proposed by a learned potential, and r²SCAN found every structure here, with a cutoff of 330 eV, coarse grids and a held total spin. Energies are single points at those structures, with a free spin and the program's search for lower electronic states, in r²SCAN, r²SCAN+rVV10 and PBEsol at 570 eV, and in HSE06 and DD-PBE0 at 510 eV. (The cutoffs are smooth, and the program's warnings quote their upper ends, 10% higher.) Another method may prefer another site, spin or path than r²SCAN's. DD-PBE0 is PBE0 with 1/ε∞ of exact exchange, here 0.36. A full shell with a wide gap was tested for a magnetic state only in r²SCAN. There is no spin–orbit coupling, and no thermal or zero-point term. A cell's highest filled and lowest empty Kohn–Sham levels are given where they lie at the guest, shifted for its images, which can put them outside the gap.", "cells": "The film is modelled by 6 periodic cells, with no surface, which were chosen from 8 for a low energy and a wide gap. First the learned potential PET-MAD-S 1.6 quenched them from the melt at a median rate of about 60 K/ps, with springs to keep hot anions from pairing. r²SCAN, in an earlier build of our DFT code, then aged each by keeping whichever of over 100 local disturbances lowered it, and r²SCAN+rVV10 relaxed it to zero stress. This record uses 2 of them.", "check_against_measurements": "This film and charge haven't been checked. In the method's main check, which it missed, singly charged ions' barriers in SiO₂ and As₂Se₃ were about a quarter too low. Six looser comparisons were from 56% too low to 31% too high, and four disputed or doubtful measurements were missed by factors of 2 to 9.", "known_errors": "Cells' barriers scatter by a median 21% of their mean. A missed chain leaves a barrier too high, and a missed site too low. Searched twice as hard from another seed, 11 barriers under 2.8 eV moved by a mean of 7% (37% at worst). Higher ones are usually too high: 11 moved by a mean of 12% (39% at worst), mostly downwards. The RPA, at r²SCAN's structures, differed from 113 full shells' barriers by a mean of 4%, and VASP's r²SCAN from 14 barriers by 1%. In cells four times as large, 9 barriers at charge +1 moved by a mean of 1.4%, and 3 other saddles weren't found again. Real films have rarer and deeper traps, and other defects, than a few small cells do.", "film_alone": {"atoms_in_a_cell": {"Al": 30, "Mg": 15, "O": 60}, "density_g_per_cm3": 3.11, "r²SCAN_permittivity_at_Γ_as_a_median_of_three_cells": {"static": 8.49, "optical": 2.79}, "gap_at_Γ_eV": {"r²SCAN": 4.29, "r²SCAN+rVV10": 4.22, "PBEsol": 3.54, "HSE06": 5.33, "DD-PBE0": 7.17}}, "definitions": "A cell's barrier is the highest top on the lowest chain of hops found that takes the guest from its lowest site to a site at least 10 Å away, and counts from the lowest site. The search, in r²SCAN, pulled the guest from the low sites in many directions, ran elastic bands between some of them, converged the saddles that mattered, and relaxed to both sides of each. The other methods were run only at the first site and r²SCAN's one or two highest tops, so they can miss their own highest. It's that atom's own barrier, with no field and no other defect. The charge is the whole cell's, and the barrier has no correction for its images. The film's strain energy is that of its atoms as they stand, with the guest taken away, over the untouched film. Its lasting change compares the last site with the first, each emptied and relaxed. Two of the film's atoms count as bonded up to 0.33 Å over their covalent radii's sum, unless both are Si, Ge, B or P and they share two or more N, O or C neighbours. A bond is listed as broken or made only if their distance also changes by over 0.5 Å, and a metal's contacts with metals, Si or Ge aren't listed.", "this_charge's_mean_energy_over_the_stablest_at_mid-gap_eV": {"r²SCAN": 0.0, "HSE06": 0.0}, "mean_barrier_eV": {"r²SCAN": 2.23, "r²SCAN+rVV10": 2.25, "PBEsol": 1.94, "HSE06": 2.16, "DD-PBE0": 2.16}, "methods_spread_percent_of_r²SCAN's": 14, "methods_agree_on_the_cells'_order": true, "rates": {"about": "log₁₀ of the rate a second of such a move, from each method's mean barrier, with an assumed prefactor of 10¹³ a second, no field, and the film and the charge unchanged. An error of 0.2 eV is 1.5 powers of ten at 400 °C.", "100 °C": {"r²SCAN": -17.1, "r²SCAN+rVV10": -17.4, "PBEsol": -13.2, "HSE06": -16.2, "DD-PBE0": -16.2, "r²SCAN's_slowest_and_fastest_cells": [-19.1, -15.2]}, "400 °C": {"r²SCAN": -3.7, "r²SCAN+rVV10": -3.8, "PBEsol": -1.5, "HSE06": -3.2, "DD-PBE0": -3.2, "r²SCAN's_slowest_and_fastest_cells": [-4.8, -2.6]}}, "by_cell": {"cell 1": {"search": "14 paths that a learned potential proposed, 242 pulls and 14 bands met 121 sites and 53 converged saddles, in 9,914 force calls, of which the last 4,009 gained little or nothing.", "barrier_eV": {"r²SCAN": 2.38, "r²SCAN+rVV10": 2.39, "PBEsol": 2.21, "HSE06": 2.32, "DD-PBE0": 2.32}, "r²SCAN": {"lowest_site": {"film's_bonds_changed": {"broken": {"Mg–O": 1}}, "neighbours_Å": "O 2.16, O 2.19, O 2.29, Al 2.50, O 2.56", "guest's_Bader_charge_e": 0.47, "cell's_moment_μB": 2.0, "guest's_Hirshfeld_moment_μB": 1.63, "highest_filled_level": {"over_the_film's_valence_edge_eV": 0.78, "share_on_the_guest": 0.78}, "lowest_empty_level": {"over_the_film's_valence_edge_eV": 2.77, "share_on_the_guest": 0.77}, "film's_strain_energy_eV": 0.66, "atoms_within_3.6_Å_of_the_guest_xyz": "O -1.05 -1.05 1.57; O 0.31 2.17 0.03; O -1.89 -0.79 -1.03; Al 2.28 -0.84 -0.57; O 2.09 -0.70 1.31; Al -1.04 2.34 -1.16; O 2.61 0.93 -0.92; O 1.43 -2.56 -0.47; Mg 0.75 -1.84 2.28; Al -2.25 -1.98 0.60; O 1.72 -0.98 -2.33; Al 2.07 2.40 -0.22; Al -3.13 0.40 -0.56; O -2.53 1.97 -0.06; O -1.64 1.29 -2.44; Al -1.34 0.06 2.94; Al -1.48 -0.48 -2.83; Mg -0.31 3.01 1.68; Mg 1.93 1.05 -2.78; O -1.32 1.78 2.81; Al 0.84 -2.59 -2.34"}, "highest_top": {"distance_from_the_lowest_site_Å": 3.5, "film's_bonds_changed_since_then": {"broken": {"Al–O": 2, "Mg–O": 2}, "made": {"Mg–O": 1}}, "neighbours_Å": "O 2.26, O 2.27, O 2.28, O 2.30, Al 2.36, O 2.40, Mg 2.58, O 2.66, Mg 2.78", "guest's_Bader_charge_e": 0.39, "cell's_moment_μB": 2.0, "guest's_Hirshfeld_moment_μB": 1.58, "highest_filled_level": {"over_the_film's_valence_edge_eV": 1.53, "share_on_the_guest": 0.6}, "lowest_empty_level": {"over_the_film's_valence_edge_eV": 2.89, "share_on_the_guest": 0.76}, "film's_strain_energy_eV": 2.58, "atoms_within_3.6_Å_of_the_guest_xyz": "O -0.89 -1.59 -1.33; O 0.27 1.14 -1.95; O -0.53 -1.29 1.80; O 1.79 1.08 0.96; Al 2.13 -0.63 0.79; O -1.22 1.77 1.07; Mg -1.98 0.03 1.66; O 1.89 -1.83 -0.43; Al -0.27 -0.40 -2.71; Mg -1.17 2.34 -0.94; Mg 0.46 2.13 2.06; Al 0.65 -2.72 -1.38; O -3.13 -0.49 0.17; Al -2.55 -1.81 -0.82; Al -0.32 -3.01 1.69"}, "hops": [{"top_eV": 1.96, "neighbours_at_the_top_Å": "O 2.10, O 2.14, O 2.33, O 2.42, Al 2.48, Al 2.49, O 2.55, Mg 2.95", "next_site_eV": 1.6, "neighbours_there_Å": "O 2.19, O 2.21, Al 2.41, O 2.42, O 2.43, O 2.61, Mg 2.69", "guest_moves_Å": 3.2, "film's_largest_move_Å": 0.9, "lesser_sites_passed": 1}, {"top_eV": 2.38, "neighbours_at_the_top_Å": "O 2.26, O 2.27, O 2.28, O 2.30, Al 2.36, O 2.40, Mg 2.58, O 2.66, Mg 2.78", "next_site_eV": 1.96, "neighbours_there_Å": "O 2.25, O 2.29, O 2.32, O 2.40, O 2.42, O 2.55, Mg 2.65", "guest_moves_Å": 0.7, "film's_largest_move_Å": 1.5, "lesser_sites_passed": 1}, {"top_eV": 2.3, "neighbours_at_the_top_Å": "O 2.12, O 2.20, O 2.39, O 2.57, Mg 3.03", "next_site_eV": 1.33, "neighbours_there_Å": "O 2.20, O 2.23, O 2.33, O 2.37, O 2.42, O 2.59, Mg 2.60", "guest_moves_Å": 3.7, "film's_largest_move_Å": 1.5, "lesser_sites_passed": 5}, {"top_eV": 1.91, "neighbours_at_the_top_Å": "O 2.04, O 2.22, O 2.26, Mg 2.63, Mg 2.66", "next_site_eV": 1.32, "neighbours_there_Å": "O 2.10, O 2.21, O 2.33, O 2.42, Mg 2.44, O 2.46, Mg 2.54, O 2.62", "guest_moves_Å": 2.3, "film's_largest_move_Å": 1.5}, {"top_eV": 2.24, "neighbours_at_the_top_Å": "O 2.17, O 2.22, O 2.22, O 2.35, Mg 2.44, Al 2.46, O 2.59", "next_site_eV": 1.16, "neighbours_there_Å": "O 2.17, O 2.20, O 2.28, O 2.33, O 2.34, Al 2.51, Al 2.64", "guest_moves_Å": 3.4, "film's_largest_move_Å": 1.0, "lesser_sites_passed": 1}, {"top_eV": 1.45, "neighbours_at_the_top_Å": "O 2.21, O 2.25, O 2.49, O 2.52, Al 2.58, Al 2.61, O 2.65, Mg 2.69", "next_site_eV": 0.77, "neighbours_there_Å": "O 2.28, O 2.34, O 2.35, O 2.50, Al 2.58, Al 2.59, Al 2.83, Al 3.02", "guest_moves_Å": 1.7, "film's_largest_move_Å": 0.3}], "film's_bonds_changed_at_the_end": {"broken": {"Mg–O": 2}, "made": {"Al–O": 1, "Mg–O": 2}}, "lasting_change_in_the_film_eV": 0.05}}, "cell 2": {"search": "210 pulls and 12 bands met 61 sites and 10 converged saddles, in 5,186 force calls, of which the last 3,950 gained little or nothing.", "barrier_eV": {"r²SCAN": 2.09, "r²SCAN+rVV10": 2.1, "PBEsol": 1.67, "HSE06": 2.01, "DD-PBE0": 2.0}, "r²SCAN": {"lowest_site": {"film's_bonds_changed": "none", "neighbours_Å": "O 2.30, O 2.31, O 2.35, O 2.44", "guest's_Bader_charge_e": 0.6, "cell's_moment_μB": 2.0, "guest's_Hirshfeld_moment_μB": 1.72, "highest_filled_level": {"over_the_film's_valence_edge_eV": 1.1, "share_on_the_guest": 0.87}, "lowest_empty_level": {"over_the_film's_valence_edge_eV": 2.9, "share_on_the_guest": 0.85}, "film's_strain_energy_eV": 0.51, "atoms_within_3.6_Å_of_the_guest_xyz": "O 0.28 0.38 2.25; O 1.85 1.40 0.03; O -0.68 -0.18 -2.24; O -2.36 0.61 -0.05; Al -2.09 0.76 -1.78; Mg -2.79 -1.34 0.22; Mg 2.24 0.88 1.97; O 1.94 -0.03 -2.52; Al -0.92 -0.72 3.00; Al -0.83 -1.94 -2.54; O -2.00 -1.75 1.98; Al 2.75 1.09 -1.52; Al 1.27 3.08 0.06; O 0.49 -2.83 -1.81; Al -0.27 2.17 2.62; O -2.20 -2.29 -1.37; O -0.08 3.26 1.18; O -2.00 1.66 2.42; Al -2.80 2.03 0.93"}, "highest_top": {"distance_from_the_lowest_site_Å": 10.1, "film's_bonds_changed_since_then": {"broken": {"Mg–O": 1}, "made": {"Mg–O": 1}}, "neighbours_Å": "O 2.14, O 2.26, O 2.32, O 2.33, O 2.33, Al 2.58, Mg 2.59", "guest's_Bader_charge_e": 0.48, "cell's_moment_μB": 2.0, "guest's_Hirshfeld_moment_μB": 1.6, "highest_filled_level": {"over_the_film's_valence_edge_eV": 1.16, "share_on_the_guest": 0.78}, "lowest_empty_level": {"over_the_film's_valence_edge_eV": 2.88, "share_on_the_guest": 0.75}, "film's_strain_energy_eV": 1.44, "atoms_within_3.6_Å_of_the_guest_xyz": "O -2.03 -0.61 0.32; O 1.00 -1.23 -1.61; O -0.15 1.42 -1.83; O 2.03 -0.66 0.93; O -0.33 0.92 2.12; Al 1.55 0.78 1.91; Mg -1.94 1.45 0.91; Al 2.46 -0.55 -0.81; Al 0.28 -0.09 -2.73; O 2.47 1.17 -1.07; Al -1.92 -2.16 1.05; O -0.38 -2.96 1.39; Mg 1.64 -2.62 1.22; O -2.89 1.40 -1.07; O -1.36 -0.52 -3.08; Al -1.76 1.88 -2.35; O 1.69 2.51 1.76; Al 1.46 2.31 -2.31; Al -3.56 -0.14 -0.46"}, "hops": [{"top_eV": 1.41, "top_is": "the highest point of a pull or a band, as no saddle converged", "neighbours_at_the_top_Å": "O 2.19, O 2.27, O 2.32, Al 2.46, O 2.48, O 2.55, O 2.59, Al 2.70", "next_site_eV": 1.25, "neighbours_there_Å": "O 2.20, O 2.29, O 2.30, O 2.38, O 2.45, Al 2.48, Al 2.57, Mg 2.69", "guest_moves_Å": 3.2, "film's_largest_move_Å": 0.3, "lesser_sites_passed": 2}, {"top_eV": 1.61, "neighbours_at_the_top_Å": "O 2.04, O 2.19, O 2.23, Al 2.62, Mg 2.69", "next_site_eV": 0.88, "neighbours_there_Å": "O 2.21, O 2.24, O 2.30, O 2.31, Mg 2.62", "guest_moves_Å": 2.2, "film's_largest_move_Å": 0.3}, {"top_eV": 1.83, "neighbours_at_the_top_Å": "O 2.11, O 2.14, O 2.37, O 2.41, O 2.45, Mg 2.64, Mg 2.67", "next_site_eV": 1.59, "neighbours_there_Å": "O 2.10, O 2.10, O 2.24, O 2.38, Mg 3.19", "guest_moves_Å": 2.2, "film's_largest_move_Å": 0.6}, {"top_eV": 1.77, "neighbours_at_the_top_Å": "O 2.10, O 2.11, O 2.15, O 2.61, Mg 2.88", "next_site_eV": 1.42, "neighbours_there_Å": "O 2.20, O 2.24, O 2.24, O 2.29, O 2.49, O 2.52, Al 2.59", "guest_moves_Å": 1.4, "film's_largest_move_Å": 1.6, "lesser_sites_passed": 1}, {"top_eV": 2.09, "neighbours_at_the_top_Å": "O 2.14, O 2.26, O 2.32, O 2.33, O 2.33, Al 2.58, Mg 2.59", "next_site_eV": 1.87, "neighbours_there_Å": "O 2.08, O 2.13, O 2.39, O 2.50", "guest_moves_Å": 3.0, "film's_largest_move_Å": 0.9, "lesser_sites_passed": 2}], "film's_bonds_changed_at_the_end": {"broken": {"Al–O": 1, "Mg–O": 1}, "made": {"Mg–O": 1}}, "lasting_change_in_the_film_eV": 0.0}}}, "doubts": ["Some of these results are doubtful; see the notes after them."], "notes_on_the_results": {"doubts": ["At the highest top in cell 1, the state in PBEsol has a moment of about 0 μB, but the structure was found with 2.", "In cell 1 the guest leaves the film damaged, so a lower way probably exists, which may be a collective one.", "In the single step over the highest top in cell 1, one of the film's atoms moves 1.5 Å, and the guest only 0.5 Å. That may be what frees the guest, or a lower chain may avoid it."]}, "run_times": ["further relaxations at one charge, in r²SCAN at the searches' cutoff, in our DFT code, 2 runs (106 atoms): 130 to 155 s each on one H100.", "a stretch of the search for hops, in r²SCAN at the searches' cutoff, in our DFT code, 3 runs (106 atoms): 649 to 1,252 s each on one H100.", "searches for saddles and their ends with a learned potential, and not DFT, 2 runs (106 atoms): 574 to 756 s each on one shared H100.", "saddles from proposed paths, in r²SCAN at the searches' cutoff, in our DFT code (106 atoms): 508 s on one H100.", "bands that could complete a lower chain, in r²SCAN at the searches' cutoff, in our DFT code, 2 runs (106 atoms): 60 to 114 s each on one H100.", "single points in r²SCAN, with the search for lower states, in our DFT code, 7 runs (105 to 106 atoms): 65 to 566 s each on 8 vCPUs (AMD EPYC 9755).", "single points in r²SCAN, then r²SCAN+rVV10, then PBEsol, with the search for lower states, in our DFT code, 5 runs (106 atoms): 148 to 256 s each on 8 vCPUs (AMD EPYC 9755).", "single points in HSE06, then DD-PBE0, with the search for lower states, in our DFT code, 5 runs (106 atoms): 27 to 35 s each on one H100.", "relaxations of the film with the guest taken out, in r²SCAN at the searches' cutoff, in our DFT code, 2 runs (105 atoms): 142 to 179 s each on 4 vCPUs (AMD EPYC 9755)."]}